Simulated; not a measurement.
{"formula": "Cs2(N3)Cl", "space_group": "P4/mbm", "property": "spin–orbit splittings at the band edges", "method": {"name": "r²SCAN with spin–orbit coupling", "program": "dft", "known_error": "In our tests on 11 semiconductors with no atom heavier than tellurium, r²SCAN's split-off energies were typically 5% under the measured ones (in Carrier and Wei, arXiv:cond-mat/0403409), while its gaps are usually too narrow, and its spin splittings have had only one test against measurement (Sakano et al., arXiv:1205.3005)."}, "notes": ["The bands, and so the gap, were made self-consistent with spin–orbit coupling, with no atom moved.", "The crystal has an inversion, which with time reversal keeps every level twofold, so no band's spins are split.", "The remaining notes are on the crystal's structure and ground state.", "r²SCAN makes azides too stable beside N₂. So an azide can seem stable though the real one would release energy by giving off N₂.", "The gap in r²SCAN+rVV10 is typically 20 to 30% too narrow, by our tests."], "structure": {"cell": {"a": 6.12, "c": 8.074}, "sites": [["Cs", "4e", 0, 0, 0.2379], ["N", "2c", 0, 0.5, 0.5], ["N", "4h", 0.136, 0.636, 0.5], ["Cl", "2d", 0, 0.5, 0]], "relaxed_in": "r²SCAN+rVV10", "starting_structure": "a calculated one, made by putting other elements into a structure from the Materials Project or the Crystallography Open Database and relaxing it with the learned potential PET-OMat"}, "values": {"r²SCAN_gap_without_the_coupling_eV": 4.38, "r²SCAN_gap_with_the_coupling_eV": 4.38, "valence_top_at": "Z", "conduction_bottom_at": "Z", "valence_spin_splitting_meV": 0, "valence_spin_splitting_coefficient_α_eV_Å": 0, "conduction_spin_splitting_meV": 0, "conduction_spin_splitting_coefficient_α_eV_Å": 0}, "ground_state": {"method": "r²SCAN+rVV10", "program": "dft", "energy_above_hull_meV_per_atom": 1, "magnetic_order": "none"}, "notes_on_the_results": {"notes": ["Without the coupling, neither edge is a threefold level that lies clear of the other bands, so no split-off energy is given."]}, "run_times": {"this_property": ["r²SCAN single point, 2 runs (12 atoms): 8 s (36 k-points) and 11 s (150 k-points) on 4 vCPUs (Intel Xeon).", "r²SCAN single point with band energies (12 atoms, 36 k-points, bands at 65 k-points): 5 s on 16 vCPUs (Intel Xeon).", "r²SCAN single point with band energies (12 atoms, 36 k-points, bands at 16 k-points): 10 s on 4 vCPUs (Intel Xeon).", "r²SCAN+SOC single point with band energies (12 atoms, 36 k-points, with a search for the band edges over many further k-points): 20 s on 16 vCPUs (Intel Xeon).", "Together these used 8.6 vCPU-minutes."]}}